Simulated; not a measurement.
{"formula": "Ba2AgAu3Ga4", "space_group": "P-4m2", "property": "electric field gradients and quadrupole couplings", "method": {"name": "r²SCAN", "program": "dft", "known_error": "These runs use's own PAW data, which differ from the ground state's."}, "notes": ["The gradients are for atoms at rest. Vzz is the tensor's principal value of largest size. A coupling is the size of eQVzz/h, for the isotope's tabulated quadrupole moment Q (Stone, IAEA, INDC(NDS)-0833, 2021). A site's number counts its element's sites in the structure's order.", "Spin–orbit coupling is left out, which can move the gradients at and beside Au. In our tests it moved some heavy elements' by next to nothing, and Bi's in Bi₂Se₃ by over half."], "caution": "Some of these results are doubtful; see the notes after them.", "structure": {"cell": {"a": 4.675, "c": 10.474}, "sites": [["Ba", "2g", 0, 0.5, 0.2528], ["Ag", "1a", 0, 0, 0], ["Au", "1b", 0.5, 0.5, 0], ["Au", "2g", 0, 0.5, 0.6242], ["Ga", "1c", 0.5, 0.5, 0.5], ["Ga", "1d", 0, 0, 0.5], ["Ga", "2g", 0, 0.5, 0.8784]], "relaxed_in": "r²SCAN", "starting_structure": "a calculated one from the Alexandria database"}, "values": {"sites": {"Ba": {"Vzz_1e21_V_per_m2": 2.01, "asymmetry": 0.52, "isotope": "137Ba", "quadrupole_coupling_size_MHz": 11.5, "highest_NQR_line_MHz": 6.0}, "Ag": {"Vzz_1e21_V_per_m2": 6.86, "asymmetry": 0.0}, "Au1": {"Vzz_1e21_V_per_m2": 17.2, "asymmetry": 0.0, "Vzz_axis": "along c", "isotope": "197Au", "quadrupole_coupling_size_MHz": 227, "highest_NQR_line_MHz": 113}, "Au2": {"Vzz_1e21_V_per_m2": -0.7, "asymmetry": 0.21, "Vzz_axis": "at right angles to c", "isotope": "197Au", "quadrupole_coupling_size_MHz": 9.24, "highest_NQR_line_MHz": 4.65}, "Ga1": {"Vzz_1e21_V_per_m2": -2.21, "asymmetry": 0.0, "isotope": "69Ga", "quadrupole_coupling_size_MHz": 9.14, "highest_NQR_line_MHz": 4.57}, "Ga2": {"Vzz_1e21_V_per_m2": -2.47, "asymmetry": 0.0, "isotope": "69Ga", "quadrupole_coupling_size_MHz": 10.2, "highest_NQR_line_MHz": 5.11}, "Ga3": {"Vzz_1e21_V_per_m2": 0.94, "asymmetry": 0.9, "isotope": "69Ga", "quadrupole_coupling_size_MHz": 3.9, "highest_NQR_line_MHz": 2.2}}}, "ground_state": {"method": "r²SCAN", "program": "dft", "energy_above_hull_meV_per_atom": 19, "magnetic_order": "none"}, "notes_on_the_results": {"notes": ["At Au2, a coarser mesh of k-points changes the gradient by 19%.", "By Löwdin's projections in the DFT code, Au1's d orbitals hold 9.61 electrons, and dxy + dx²−y² − (dxz + dyz)/2 − dz² is −0.02, with z along the axis of Vzz; Au2's d orbitals hold 9.56 electrons, and dxy + dx²−y² − (dxz + dyz)/2 − dz² is +0.01, with z along the axis of Vzz. These counts move charge from anions to cations, so they compare only between sites with like neighbours, and to about 0.03 electron. A positive imbalance makes Vzz more positive, but uneven p orbitals, which aren't counted, often outweigh it.", "The gradient at Au1 and Au2 is less sure than the known error says. Those of linear gold(I) were 11 to 38% too small, and those of square-planar gold(III) up to 1.9 mm/s off, most of all where the measured one is near zero.", "At Ba, Ag, Ga1, Ga2 and Ga3, a coarser mesh of k-points may change the gradient by up to a quarter, or by 0.04 × 10²¹ V/m² where it is small.", "Where the asymmetry is near 1, Vzz's sign and axis say little."]}, "run_times": {"this_property": ["r²SCAN single point with electric field gradients (10 atoms, 1,690 k-points): 2.5 min on 4 vCPUs (Intel Xeon).", "r²SCAN single point with electric field gradients on a coarser k-mesh as a check (10 atoms, 784 k-points): 68 s on 4 vCPUs (Intel Xeon).", "r²SCAN single point (10 atoms, 384 k-points): 46 s on 4 vCPUs (AMD EPYC).", "Together these used 18 vCPU-minutes."]}}